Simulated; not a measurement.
{"formula": "AgHg2InTe4", "space_group": "I-42m", "property": "band gap under pressure", "method": {"name": "r²SCAN+rVV10, from cells of slightly less and more volume with the shape and atoms relaxed, at 0 K", "program": "dft", "known_error": "In our tests of r²SCAN on nine mostly stiff crystals without moments, the gap's dE/d ln V was on average 1.0 eV from the measured one and its dE/dP 7 meV per GPa, though a soft crystal's error per GPa can be many times that."}, "notes": ["The remaining notes are on the crystal's structure and ground state.", "r²SCAN+rVV10 puts Cu's and Ag's filled d levels too high, so such a compound's gap is typically 0.6 to 1.1 eV too narrow, and can close."], "caution": "Some of these results are doubtful; see the notes after them.", "values": {"gap_slope_with_pressure_meV_per_GPa": null, "gap_slope_with_log_volume_eV": null, "least_direct_gap_slope_with_log_volume_eV": null, "hydrostatic_bulk_modulus_GPa": 43.9}, "structure": {"cell": {"a": 6.501, "c": 12.904}, "sites": [["Ag", "2a", 0, 0, 0], ["Hg", "4d", 0, 0.5, 0.25], ["In", "2b", 0, 0, 0.5], ["Te", "8i", 0.2475, 0.2475, 0.1223]], "relaxed_in": "r²SCAN+rVV10", "starting_structure": "a calculated one, made by putting other elements into a structure from the Materials Project or the Crystallography Open Database and relaxing it with the learned potential PET-OMat"}, "ground_state": {"method": "r²SCAN+rVV10", "program": "dft", "energy_above_hull_meV_per_atom": 1, "band_gap_eV": 0.05, "band_gap_with_spin_orbit_eV": 0.0, "magnetic_order": "none"}, "notes_on_the_results": {"notes": ["With 1% less and more volume (steps of 0.01 in ln V), and the shape and atoms relaxed, the pressure changes by +0.45 and −0.43 GPa, which is a bulk modulus of 43.9 GPa. Each 1% of volume changes a by 0.33% and c by 0.33%.", "The r²SCAN+rVV10 gap falls under 0.05 eV, which counts as none, when stretched, so no slope is given. From the squeezed cell to the stretched one, the conduction bands begin 0.077, 0.053 and 0.029 eV above the top of the valence bands.", "Spin–orbit coupling closes the gap in r²SCAN+rVV10, so these values, which leave it out, may be far off."]}, "run_times": {"this_property": ["r²SCAN+rVV10 relaxation in a fixed cell, 5 runs (8 atoms, 392 k-points): from 14 s (1 step) to 44 s (3 steps) on 16 vCPUs (AMD EPYC), summing to 1.9 min.", "r²SCAN+rVV10 single point with band energies, 3 runs (8 atoms, 200 k-points, bands at 90 k-points): 13 to 38 s each on 16 vCPUs, summing to 71 s.", "Together these used 49 vCPU-minutes."]}}